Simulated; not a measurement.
{"material": "amorphous SiO₂/largely crystalline HfO₂ with an oxide layer of 50% Be and 50% V", "family": "dipole layers between amorphous silica and largely crystalline hafnia", "design": {"dopant": "V", "codopant": "Be", "share": 50}, "added_cations_1e14_per_cm2": {"Be": 3.63, "V": 3.63}, "method": "Learned potentials made this structure. NEP89 quenched the two films, and PET-MAD relaxed them, and then, with every mass set to 25 u, melted the middle of the stack at 5000 K, held it at 3200 K for 4.5 ps, cooled it to 1400 K in 9 ps and then to 100 K, and relaxed it. r²SCAN at 500 eV (PAW, Γ point, dipole correction) then relaxed it for up to 12 steps, towards 0.12 eV/Å. Atoms tagged 0 stayed where the potentials put them, and those tagged 2 moved as one body. The undoped stacks' and crystalline oxides' values were calculated beforehand in the DFT code, with the same PAW files. A threshold shift is the vacuum step of a blank, which is the same stack with a layer of HfO₂, less this stack's.", "check_against_measurements": "This method missed its check: for six elements, differences between mean shifts were 0.32 V off, where 0.25 was allowed and predicting no change gives 0.44. That supports a large change's direction, and not its size. The other quantities are unchecked. No measured shift was compared for Be. No measured shift was compared for V.", "limits": "There is no silicon channel, gate metal or fixed charge, and the layer was put at the interface by hand. The potentials have no explicit long-range electrostatics. PET-MAD's energies favour large dipoles more than r²SCAN's do, so it probably exaggerates differences between layers. The slab's free faces can set its gap. The melt's height is fixed by an assumed volume for each oxide, which the added thickness mostly repeats.", "note": "This is one small glass. Its step scatters from glass to glass by 0.6 to 1.2 V, depending on the layer, so only the mean of many is a prediction. A state's shares are as the DFT code divides it among the atoms, and another division would give other shares.", "zero_of_the_shifts": "The blank only adds HfO₂ to HfO₂, which should shift nothing, yet its vacuum step lies 0.26 ± 0.05 V from that of the stack with no layer, for an unknown cause. So the zero of these shifts is unsure by about that much, and those from the blank were mostly more negative than the measured ones.", "threshold_shift_of_all_cells_V": {"mean": 0.004, "standard_error": 0.084, "cells": 123, "mean_from_the_stack_with_no_layer": 0.261}, "r2SCAN": {"vacuum_step_hafnia_less_silica_eV": -2.937, "slab_gap_eV": 1.97, "highest_filled_state_shares": {"O": 0.94, "Si": 0.02, "Hf": 0.0, "V": 0.01, "Be": 0.03}, "lowest_empty_state_shares": {"O": 0.26, "Si": 0.0, "Hf": 0.03, "V": 0.7, "Be": 0.0}, "threshold_shift_V": 1.161, "largest_force_left_eV_per_angstrom": 0.089, "dopants": {"Be": {"effective_coordination_number": 2.8, "oxygen_bond_angstrom": 1.54, "share_of_its_oxygens_on_Si": 0.58, "share_of_its_oxygens_on_Hf": 0.5}, "V": {"effective_coordination_number": 3.68, "oxygen_bond_angstrom": 1.709, "share_of_its_oxygens_on_Si": 0.0, "share_of_its_oxygens_on_Hf": 0.75}}, "Si_O_Si_bridges": 43, "oxygens_on_one_Si": 10, "O_O_bonds": 0}, "structure_from_the_learned_potentials": {"cell_angstrom": [10.5, 10.5, 29.0], "elements": "O O Si O Si Si Si O O O O Si O O O O O O O Si O Si O Si O Si Si O O Si O Si O O O O O Si O O Si O Si Si O O Si O O O O Si Si O O O Si O Si O O O O O O O O Si O Si Si O O O O O Hf O O Hf Hf Hf O O Hf O O O O O Hf O O Hf Hf Hf Hf O O O O O Hf O Hf O O O Hf O O O O O O O Hf Hf Hf Hf Hf O Hf Hf O O O O O O Hf O O Hf O O O Hf O O Hf O O O O V V O O Be O O O V O O O Be O O O O Be V Be O", "tags": "1010111001001001011010101001001001000011101110100000010011100111011000101121211111112112222112121211112112212112222211111121211111112111122111111111111111111111111111", "positions_angstrom": [[3.96, 1.481, 9.978], [4.858, 1.587, 7.592], [4.902, 6.792, 9.528], [4.294, 5.002, 6.67], [1.556, 2.842, 12.167], [5.436, 1.514, 10.709], [5.86, 8.394, 14.617], [9.667, 4.363, 6.074], [8.791, 8.791, 8.218], [2.49, 1.846, 12.989], [9.619, 6.216, 7.738], [8.195, 3.984, 6.695], [3.966, 5.906, 10.507], [8.882, 0.385, 5.123], [7.023, 5.058, 6.339], [0.936, 1.94, 10.893], [2.601, 3.229, 5.858], [5.837, 10.466, 10.989], [6.49, 2.345, 9.765], [2.325, 1.642, 5.959], [0.248, 3.331, 12.944], [7.65, 1.052, 5.969], [5.81, 8.748, 13.036], [9.894, 7.629, 8.474], [7.906, 8.934, 11.367], [5.708, 5.776, 6.927], [1.197, 8.036, 6.198], [9.405, 5.877, 12.147], [0.794, 8.129, 7.796], [0.125, 5.529, 6.644], [5.67, 7.896, 10.44], [8.999, 10.402, 8.224], [2.305, 1.253, 7.562], [5.481, 2.275, 12.156], [0.942, 1.291, 5.217], [7.701, 0.554, 7.521], [5.988, 5.991, 8.515], [3.509, 1.893, 8.469], [9.616, 0.404, 12.18], [10.04, 1.437, 15.557], [2.848, 5.705, 11.701], [0.524, 9.231, 5.346], [9.101, 9.36, 12.387], [6.289, 8.98, 11.467], [7.53, 1.387, 14.269], [8.339, 3.732, 8.292], [7.943, 5.148, 12.162], [3.242, 3.494, 8.479], [4.696, 9.592, 7.035], [5.389, 7.23, 6.265], [7.774, 2.646, 5.916], [4.857, 0.524, 6.334], [4.173, 8.086, 6.943], [7.523, 4.663, 10.669], [3.883, 7.493, 8.437], [3.593, 0.827, 5.35], [7.795, 3.328, 9.794], [2.777, 4.491, 15.296], [10.435, 6.944, 11.479], [1.544, 5.079, 7.304], [6.196, 0.616, 5.436], [9.481, 0.361, 9.671], [2.506, 4.118, 11.749], [9.918, 7.298, 10.011], [0.556, 6.672, 5.578], [8.933, 2.602, 10.677], [3.375, 6.43, 13.052], [10.387, 0.167, 5.703], [2.803, 8.039, 6.082], [2.924, 4.26, 7.074], [9.925, 1.352, 10.876], [10.269, 0.291, 7.314], [4.975, 2.808, 20.571], [8.441, 1.063, 21.046], [6.013, 4.572, 22.053], [6.05, 4.634, 18.426], [1.738, 6.318, 23.03], [4.932, 6.335, 20.642], [1.88, 8.129, 14.786], [1.651, 6.141, 19.202], [3.59, 7.867, 17.165], [1.788, 2.858, 19.161], [10.155, 6.646, 19.096], [7.401, 9.855, 19.458], [9.423, 1.07, 22.808], [9.536, 2.821, 17.85], [10.107, 4.004, 15.353], [6.011, 1.072, 22.06], [8.209, 2.82, 23.154], [3.068, 8.07, 22.991], [6.901, 6.324, 21.435], [5.509, 4.542, 14.595], [7.757, 8.159, 17.404], [1.738, 9.816, 23.034], [3.982, 8.055, 21.134], [6.901, 2.821, 21.435], [6.654, 6.376, 17.336], [8.207, 6.314, 23.15], [4.596, 5.973, 16.667], [7.502, 2.657, 19.321], [10.107, 9.609, 19.018], [2.76, 8.142, 19.338], [9.425, 4.57, 22.795], [10.27, 9.504, 15.668], [3.679, 1.278, 16.87], [3.064, 1.068, 22.981], [10.486, 2.812, 22.092], [7.509, 6.404, 19.447], [6.901, 9.822, 21.438], [8.414, 4.532, 21.012], [2.468, 6.337, 21.165], [8.206, 9.816, 23.161], [10.486, 6.317, 22.094], [10.485, 9.816, 22.103], [6.01, 8.072, 22.062], [0.698, 4.565, 23.868], [4.024, 4.574, 21.142], [4.029, 1.075, 21.163], [6.262, 9.773, 17.663], [8.429, 0.022, 15.284], [8.977, 4.761, 18.942], [8.37, 5.39, 17.22], [9.423, 8.07, 22.804], [8.786, 8.094, 19.074], [3.066, 4.572, 22.98], [1.842, 9.332, 17.297], [2.996, 1.05, 19.016], [2.429, 9.936, 21.136], [5.371, 7.892, 18.128], [4.284, 8.109, 15.053], [6.207, 2.694, 13.895], [4.919, 9.819, 20.586], [0.698, 1.07, 23.877], [8.953, 1.033, 19.008], [4.472, 1.91, 14.974], [6.471, 9.594, 15.566], [8.397, 8.126, 21.094], [1.737, 2.817, 23.028], [0.697, 8.064, 23.875], [6.904, 3.069, 16.48], [1.581, 10.006, 19.257], [2.997, 4.545, 19.342], [5.54, 1.244, 17.969], [2.513, 2.725, 21.143], [2.42, 0.455, 15.26], [4.224, 4.459, 15.897], [6.196, 3.005, 17.918], [1.72, 2.472, 17.104], [1.439, 6.438, 11.34], [6.261, 5.848, 14.095], [0.461, 4.358, 19.318], [0.461, 1.321, 19.525], [2.142, 6.522, 17.402], [0.014, 2.766, 16.377], [6.549, 6.977, 15.151], [4.265, 9.872, 17.095], [6.752, 6.046, 12.711], [3.169, 7.458, 14.103], [8.082, 0.388, 17.284], [8.479, 9.194, 13.85], [10.374, 8.357, 12.277], [8.082, 3.916, 13.3], [9.623, 3.731, 13.797], [1.404, 9.514, 15.607], [3.154, 1.427, 14.189], [4.315, 3.241, 17.238]]}, "structure_after_r2SCAN": {"cell_angstrom": [10.5, 10.5, 29.0], "elements": "O O Si O Si Si Si O O O O Si O O O O O O O Si O Si O Si O Si Si O O Si O Si O O O O O Si O O Si O Si Si O O Si O O O O Si Si O O O Si O Si O O O O O O O O Si O Si Si O O O O O Hf O O Hf Hf Hf O O Hf O O O O O Hf O O Hf Hf Hf Hf O O O O O Hf O Hf O O O Hf O O O O O O O Hf Hf Hf Hf Hf O Hf Hf O O O O O O Hf O O Hf O O O Hf O O Hf O O O O V V O O Be O O O V O O O Be O O O O Be V Be O", "tags": "1010111001001001011010101001001001000011101110100000010011100111011000101121211111112112222112121211112112212112222211111121211111112111122111111111111111111111111111", "positions_angstrom": [[3.933, 1.497, 9.986], [4.858, 1.587, 7.592], [4.921, 6.81, 9.501], [4.294, 5.002, 6.67], [1.562, 2.88, 12.082], [5.431, 1.59, 10.649], [5.875, 8.579, 14.468], [9.667, 4.363, 6.074], [8.791, 8.791, 8.218], [2.578, 1.882, 12.793], [9.619, 6.216, 7.738], [8.195, 3.984, 6.695], [4.024, 5.916, 10.504], [8.882, 0.385, 5.123], [7.023, 5.058, 6.339], [0.881, 2.005, 10.831], [2.601, 3.229, 5.858], [5.91, 10.559, 10.863], [6.429, 2.468, 9.703], [2.325, 1.642, 5.959], [0.288, 3.296, 12.955], [7.65, 1.052, 5.969], [5.764, 8.89, 12.894], [9.894, 7.629, 8.474], [7.919, 8.966, 11.277], [5.708, 5.776, 6.927], [1.197, 8.036, 6.198], [9.529, 5.853, 12.12], [0.794, 8.129, 7.796], [0.125, 5.529, 6.644], [5.675, 7.963, 10.358], [8.999, 10.402, 8.224], [2.305, 1.253, 7.562], [5.495, 2.35, 12.094], [0.942, 1.291, 5.217], [7.701, 0.554, 7.521], [5.988, 5.991, 8.515], [3.509, 1.893, 8.469], [9.617, 0.414, 12.182], [9.999, 1.634, 15.411], [2.892, 5.765, 11.677], [0.524, 9.231, 5.346], [9.067, 9.375, 12.348], [6.305, 9.065, 11.341], [7.556, 1.496, 14.102], [8.339, 3.732, 8.292], [8.011, 5.245, 12.089], [3.242, 3.494, 8.479], [4.696, 9.592, 7.035], [5.389, 7.23, 6.265], [7.774, 2.646, 5.916], [4.857, 0.524, 6.334], [4.173, 8.086, 6.943], [7.573, 4.736, 10.621], [3.883, 7.493, 8.437], [3.593, 0.827, 5.35], [7.78, 3.37, 9.775], [2.772, 4.619, 15.145], [10.497, 6.996, 11.471], [1.544, 5.079, 7.304], [6.196, 0.616, 5.436], [9.473, 0.366, 9.673], [2.453, 4.206, 11.7], [9.952, 7.321, 10.016], [0.556, 6.672, 5.578], [8.84, 2.584, 10.709], [3.464, 6.468, 13.027], [10.387, 0.167, 5.703], [2.803, 8.039, 6.082], [2.924, 4.26, 7.074], [9.886, 1.371, 10.866], [10.269, 0.291, 7.314], [4.968, 3.008, 20.369], [8.444, 1.255, 20.849], [6.006, 4.771, 21.848], [6.081, 4.819, 18.225], [1.731, 6.517, 22.824], [4.929, 6.534, 20.443], [1.925, 8.257, 14.615], [1.642, 6.34, 19.007], [3.584, 8.048, 16.99], [1.781, 3.061, 18.974], [10.147, 6.841, 18.896], [7.406, 10.041, 19.271], [9.416, 1.269, 22.602], [9.537, 3.02, 17.672], [10.13, 4.228, 15.229], [6.004, 1.27, 21.855], [8.202, 3.018, 22.949], [3.061, 8.269, 22.786], [6.894, 6.523, 21.229], [5.529, 4.72, 14.433], [7.765, 8.357, 17.206], [1.731, 10.014, 22.828], [3.974, 8.254, 20.932], [6.895, 3.02, 21.23], [6.656, 6.575, 17.128], [8.2, 6.513, 22.945], [4.579, 6.14, 16.504], [7.477, 2.815, 19.133], [10.112, 9.804, 18.828], [2.763, 8.329, 19.138], [9.418, 4.769, 22.589], [10.322, 9.712, 15.335], [3.68, 1.462, 16.698], [3.057, 1.267, 22.775], [10.48, 3.011, 21.886], [7.506, 6.609, 19.25], [6.894, 10.021, 21.233], [8.407, 4.725, 20.805], [2.467, 6.541, 20.971], [8.2, 10.015, 22.955], [10.479, 6.516, 21.889], [10.478, 10.015, 21.898], [6.004, 8.271, 21.856], [0.691, 4.764, 23.662], [4.016, 4.776, 20.938], [4.02, 1.275, 20.95], [6.241, 9.962, 17.496], [8.439, 0.151, 15.127], [8.985, 4.979, 18.738], [8.378, 5.593, 17.024], [9.416, 8.269, 22.598], [8.79, 8.297, 18.872], [3.059, 4.771, 22.774], [1.802, 9.509, 17.095], [3.003, 1.254, 18.862], [2.424, 10.111, 20.938], [5.38, 8.072, 17.938], [4.304, 8.291, 14.927], [6.258, 2.837, 13.788], [4.919, 10.017, 20.378], [0.691, 1.269, 23.671], [8.958, 1.226, 18.814], [4.512, 2.061, 14.834], [6.431, 9.794, 15.425], [8.395, 8.319, 20.897], [1.73, 3.016, 22.822], [0.69, 8.263, 23.67], [6.894, 3.228, 16.268], [1.586, 10.204, 19.051], [2.991, 4.746, 19.147], [5.535, 1.431, 17.788], [2.507, 2.93, 20.952], [2.464, 0.612, 15.078], [4.234, 4.629, 15.72], [6.192, 3.187, 17.716], [1.73, 2.624, 16.936], [1.528, 6.586, 11.347], [6.272, 6.025, 13.94], [0.461, 4.559, 19.121], [0.462, 1.512, 19.339], [2.114, 6.717, 17.209], [0.026, 2.954, 16.205], [6.543, 7.157, 15.001], [4.229, 10.054, 16.977], [6.871, 6.221, 12.603], [3.226, 7.59, 13.973], [8.082, 0.57, 17.107], [8.353, 9.219, 13.779], [10.344, 8.381, 12.299], [8.103, 4.027, 13.238], [9.656, 3.87, 13.693], [1.453, 9.676, 15.381], [3.25, 1.54, 14.013], [4.324, 3.426, 17.075]]}, "run_times": ["melt and quench of 2 cells with the learned potential PET-MAD, 64 runs (166 atoms): 1,975 to 5,824 s each on 4 vCPUs (AMD EPYC, Intel Xeon).", "r²SCAN relaxation, 127 runs (166 atoms): 112 to 1,187 s each on 16 vCPUs (AMD EPYC, Intel Xeon).", "HSE06 single point, 4 runs (166 atoms): 580 to 856 s each on 16 vCPUs (AMD EPYC, Intel Xeon)."]}